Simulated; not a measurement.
{"formula": "Na2ScNpTe4", "space_group": "P2/m", "property": "effective masses", "method": {"name": "r²SCAN+rVV10 without spin–orbit coupling or phonons, as the bare bands' conductivity masses, averaged over each edge's carriers at 300 K", "program": "The DFT code and BoltzTraP2 26.3.1", "known_error": "We have no test on magnets or on f bands, whose masses depend strongly on the functional."}, "notes": ["A carrier's mass is the harmonic mean over directions.", "The distance to the next band is the least at one k-point, among the states within 0.1 eV of the edge.", "The moments are held in their order, which a real crystal may have lost at 300 K. Another order, even of nearly the same energy, can halve or double a heavy mass.", "In reality an actinide's 5f bands are much changed by spin–orbit coupling and by correlation, which are left out, so the figures for any edge that is made of them are only a rough guide.", "The remaining notes are on the crystal's structure and ground state.", "A partly filled 5f shell has several states in r²SCAN, and a calculation can end in one that is up to 0.1 eV per atom above the lowest, with another gap and another ranking of the magnetic orders.", "The ground state's moments on neptunium are the spins alone, without the orbital moments that spin–orbit coupling brings. The real moments on neptunium, and their order, may be quite different, or they may vanish.", "The ground state's two gaps alone don't show whether spin–orbit coupling has inverted the bands.", "With moments on an open 5f shell, the gap in r²SCAN+rVV10 was typically one to two thirds of HSE06's in our tests, both without spin–orbit coupling, which may narrow them.", "With spin–orbit coupling a gap in r²SCAN+rVV10 is usually too narrow, unless the bands are inverted, so it needn't be nearer the real one than the gap without.", "r²SCAN+rVV10 can choose the wrong magnetic order, or give one to a crystal that really has none."], "caution": "Some of these results are doubtful; see the notes after them.", "values": {"electron_mass_mₑ": 0.68, "electron_masses_by_direction_mₑ": {"along b": 0.46, "at 9° from the normal to the bc plane": 0.72, "at 9° from c": 1.2}, "electron_density_of_states_mass_mₑ": 1.2, "effective_density_of_conduction_states_at_300_K_per_cm3": 3.3e+19, "distance_to_the_next_conduction_band_of_its_spin_eV": 0.01, "hole_mass_mₑ": 1.2, "hole_masses_by_direction_mₑ": {"at 11° from a": 0.66, "at 11° from the normal to the ab plane": 2.0, "along b": 2.1}, "hole_density_of_states_mass_mₑ": 1.3, "effective_density_of_valence_states_at_300_K_per_cm3": 3.6e+19, "distance_to_the_next_valence_band_of_its_spin_eV": 0.0}, "structure": {"cell": {"a": 7.57, "b": 4.369, "c": 7.824, "beta": 108.81}, "sites": [["Na", "1a", 0, 0, 0], ["Na", "1e", 0.5, 0.5, 0], ["Sc", "1f", 0, 0.5, 0.5], ["Np", "1g", 0.5, 0, 0.5], ["Te", "2m", 0.2279, 0, 0.7279], ["Te", "2n", 0.2386, 0.5, 0.2636]], "relaxed_in": "r²SCAN+rVV10", "starting_structure": "a calculated one from the Alexandria database"}, "ground_state": {"method": "r²SCAN+rVV10", "program": "dft", "energy_above_hull_meV_per_atom": 17, "magnetic_order": "antiferromagnetic"}, "notes_on_the_results": {"notes": ["Spin–orbit coupling, which is left out, takes much of r²SCAN+rVV10's gap, so the real masses may be far from these, and even several times lighter.", "The gap of these bands, 0.80 eV, is well under HSE06's, 1.45, so their edges may be other states than the real ones, or have other shapes.", "The magnetic cell is twice as large as the crystal's primitive cell. That folds the bands, so the next band can be the same one, brought from another wavevector."]}, "run_times": {"this_property": ["r²SCAN+rVV10 single point with band energies, 6 runs (16 atoms, 96 k-points, spin-polarised): from 49 s (bands at 37 k-points) to 5.5 min (bands at 320 k-points) on 16 vCPUs, summing to 18 min.", "BoltzTraP2, band interpolation and Boltzmann transport (16 atoms, 14 bands, 582 irreducible k-points): 24 s on 4 vCPUs (AMD EPYC).", "Together these used 4.7 vCPU-hours."]}}